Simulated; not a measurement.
{"formula": "Au4ZnBi", "space_group": "P4/mmm", "property": "electric field gradients and quadrupole couplings", "method": {"name": "r²SCAN", "program": "dft", "known_error": "These runs use's own PAW data, which differ from the ground state's."}, "notes": ["Spin–orbit coupling is left out, which can move the gradients at and beside Au and Bi. In our tests it moved some heavy elements' by next to nothing, and Bi's in Bi₂Se₃ by over half."], "structure": {"cell": {"a": 3.287, "c": 10.567}, "sites": [["Au", "2g", 0, 0, 0.2961], ["Au", "2h", 0.5, 0.5, 0.1347], ["Zn", "1a", 0, 0, 0], ["Bi", "1d", 0.5, 0.5, 0.5]], "relaxed_in": "r²SCAN", "starting_structure": "a calculated one from the Alexandria database"}, "values": {"sites": {"Au1": {"Vzz_1e21_V_per_m2": null}, "Au2": {"Vzz_1e21_V_per_m2": -6.61, "asymmetry": 0.0, "isotope": "197Au", "quadrupole_coupling_size_MHz": 87.4, "highest_NQR_line_MHz": 43.7}, "Zn": {"Vzz_1e21_V_per_m2": 1.06, "asymmetry": 0.0, "isotope": "67Zn", "quadrupole_coupling_size_MHz": 3.14, "highest_NQR_line_MHz": 0.941}, "Bi": {"Vzz_1e21_V_per_m2": 19.1, "asymmetry": 0.0, "Vzz_axis": "along c", "isotope": "209Bi", "quadrupole_coupling_size_MHz": 194, "highest_NQR_line_MHz": 32.4}}}, "ground_state": {"method": "r²SCAN", "program": "dft", "energy_above_hull_meV_per_atom": 100, "magnetic_order": "none"}, "notes_on_the_results": {"notes": ["The gradients are for atoms at rest. Vzz is the tensor's principal value of largest size. A coupling is the size of eQVzz/h, for the isotope's tabulated quadrupole moment Q (Stone, IAEA, INDC(NDS)-0833, 2021, and for Bi arXiv:2503.19488). A site's number counts its element's sites in the structure's order.", "In 10²¹ V/m², Vzz comes out as +0.54 (asymmetry 0.00) at Au1. That isn't given as a value, since it changes much with the k-points.", "By Löwdin's projections in the DFT code, Bi's p orbital along the axis of Vzz holds 1.12 electrons, and the two across it 1.05 each on average. These counts move charge from anions to cations, so they compare only between sites with like neighbours, and to about 0.03 electron. In our tests an imbalance of under 0.2 electron followed the gradient poorly.", "The gradient at Au2 is less sure than the known error says. Those of linear gold(I) were 11 to 38% too small, and those of square-planar gold(III) up to 1.9 mm/s off, most of all where the measured one is near zero.", "At Au2 and Zn, a coarser mesh of k-points may change the gradient by up to a quarter, or by 0.04 × 10²¹ V/m² where it is small."]}, "run_times": {"this_property": ["r²SCAN single point with electric field gradients (6 atoms, 3,380 k-points): 1.7 min on 4 vCPUs (Intel Xeon).", "r²SCAN single point with electric field gradients on a coarser k-mesh as a check (6 atoms, 1,568 k-points): 14 s on 4 vCPUs (Intel Xeon).", "r²SCAN single point (6 atoms, 726 k-points): 29 s on 4 vCPUs (Intel Xeon).", "Together these used 9.6 vCPU-minutes."]}}